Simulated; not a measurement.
{"formula": "Pb2CeCrO6", "space_group": "P2_1/c", "property": "magnetic ordering temperature, exchange couplings and magnons", "method": {"name": "r²SCAN+U (U = 1 eV on Ce and 1 eV on Cr) fit to collinear orders' energies, with a classical Monte Carlo", "program": "The DFT code and UppASD 6.0.2", "known_error": "On oxides and fluorides with a U it was mostly too low, and came within a quarter of the measured ordering temperature for 7 of 9 in our first test but only 1 of 11 in a second, where it gave 0.1 to 2 times the measured one, and it was far too high for a ferromagnetic iodide."}, "notes": ["These values belong to the calculated collinear order, which may well not be the real one, and another order would have others.", "The couplings are from the energies of collinear orders, with the relaxed crystal held. 17 runs were made, in cells of up to 40 atoms. The k-meshes have 75 to 150 points.", "The Curie–Weiss temperature is much rougher than an ordering temperature, and can have the wrong sign where couplings compete.", "A coupling's neighbours are the number of such pairs that an atom of its first site has, on average.", "With the same couplings, quantum spins S would have mean-field and Curie–Weiss temperatures (S + 1)/S times as large as these classical ones.", "With a U the couplings and magnons may still be too strong. Classical spins order too low, which can hide that in the temperature.", "The values leave out spin–orbit coupling.", "The remaining notes are on the crystal's structure and ground state.", "r²SCAN+U can choose the wrong magnetic order, or give one to a crystal that really has none."], "caution": "The crystal's structure or ground state is in some doubt; see the notes after the results.", "values": {"curie_temperature_K": null, "mean_field_temperature_K": null, "curie_weiss_temperature_K": 7.0, "model_keeps_the_order": null, "magnon_bandwidth_meV": null, "mean_spins_with_what_they_induce_μB": {"Cr": 2.0}, "chief_couplings": [{"pair": "Cr–Cr", "distance_Å": 5.75, "neighbours": 4, "J_meV": -0.11}, {"pair": "Cr–Cr", "distance_Å": 5.83, "neighbours": 2, "J_meV": 0.14}, {"pair": "Cr–Cr", "distance_Å": 5.98, "neighbours": 4, "J_meV": 0.49}]}, "structure": {"cell": {"a": 5.828, "b": 5.695, "c": 9.984, "beta": 122.52}, "sites": [["Pb", "4e", 0.2951, 0.039, 0.7615], ["Ce", "2a", 0, 0, 0], ["Cr", "2d", 0.5, 0, 0.5], ["O", "4e", 0.2264, 0.1915, 0.4901], ["O", "4e", 0.3088, 0.7224, 0.4924], ["O", "4e", 0.3168, 0.0173, 0.2644]], "relaxed_in": "r²SCAN+U (U = 1 eV on Ce and 1 eV on Cr)", "starting_structure": "a calculated one from the Alexandria database"}, "ground_state": {"method": "r²SCAN+U", "program": "dft", "energy_above_hull_meV_per_atom": 163, "magnetic_order": "ferromagnetic", "kind_of_order_is_decided_in_this_method": false}, "notes_on_the_results": {"notes": ["They are fitted to E = −Σ J e·e over pairs of unit vectors, so a positive J favours parallel spins. There are 6 couplings, out to 8.4 Å, which take in those of longer bonds. Of the couplings, 3 are too small to tell from none, and taken as none. The fit has no separate term for one bond within that reach, at 8.15 Å, so its coupling is either missing or taken in by others. The fit misses the energies by 0.12 meV per spin, where those energies span 2.4 meV per spin. So large a misfit could hide weak couplings that matter, so the results are rough. In this method it is a metal, whose couplings can reach much further than these cells show, so the fit is rougher than an insulator's.", "All of one atom's couplings add up to: Cr +1.80 meV.", "Cooled in UppASD, the model ends in another collinear order, 0.14 meV per spin below this order. That gain is 13.5% of the cooled state's energy. In that state the Cr–Cr pairs at 5.75 Å that are parallel in this order have a mean cosine of −1.00, and the Cr–Cr pairs at 5.83 Å that are parallel in this order have a mean cosine of −1.00. The gain is under twice what the fit misses its own energies by, so it doesn't show which state is really lower.", "In a classical Monte Carlo (UppASD) the cooled state orders at 5.0 K, against 8.1 K in mean field. Since that state isn't the collinear order that was calculated, neither of its temperatures is given as a value.", "The remaining notes are on the crystal's structure and ground state.", "The magnetic order is undecided, since the lowest states are too close to rank with confidence.", "The gap depends on the order: in r²SCAN+U and on the same k-points, another state, with opposed spins and no net moment, has a gap of 0.41 eV.", "In our tests on oxides of tetravalent or pentavalent Cr, so narrow a gap in r²SCAN with a U was typically a quarter of HSE06's. So it may be several times too narrow, though the only one that we could set against measurement was too wide."]}, "run_times": {"this_property": ["r²SCAN+U single point, 17 runs (spin-polarised): from 68 s (20 atoms, 150 k-points) to 7.3 min (40 atoms, 80 k-points) on 16 vCPUs (Intel Xeon), summing to 61 min.", "UppASD, classical Heisenberg Monte Carlo temperature scan with the model's ground state (2 spins and 10 couplings per cell, supercells of some thousands of spins): 27 s on 16 vCPUs (AMD EPYC).", "Together these used 16 vCPU-hours."]}}